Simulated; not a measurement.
{"formula": "BaMn2AsP", "space_group": "I4mm", "property": "phonon spectrum", "method": {"name": "harmonic phonons by finite displacements in r²SCAN", "program": "The DFT code for the forces and phonopy 4.13 for the interpolation, with our own scripts for the force constants and sums", "known_error": "In our tests of r²SCAN on magnetic insulators, mostly with a U, the highest optical frequency at Γ, without any longitudinal shift, was typically 1% from the measured one and at worst 35% (17 crystals), and the entropy, which lacks the spins' part, up to 22% too low (4)."}, "notes": ["The force constants are from frozen waves at 4 distinct wavevectors, on a superlattice that is at least 8 Å across.", "The LO–TO splitting is from Born charges and ε∞ found by perturbation theory with PBEsol+U, on the crystal as relaxed in PBEsol+U, with a U of 3.9 eV on Mn, so the longitudinal modes and the highest frequency are less sure than the rest.", "The optical frequencies at Γ are without the shift of the longitudinal modes.", "On a superlattice under 10 Å across the displacements may be off by 5% or more, since it has few of the long waves on which they rest.", "The sums over the modes are given whether or not the crystal survives to each temperature, and leave out anharmonicity, thermal expansion and the spins' part.", "An instability between the calculated wavevectors could be missed, as could a weak one to a uniform strain.", "The Debye temperature is that of a Debye spectrum with the same mean frequency, and can lie far from the usual one, which rests on the sound waves.", "The dispersion's lines are in the reciprocal axes of the conventional cell, and run from Γ up to the wave that doubles the primitive cell. A point with * is interpolated, which is least sure for the lowest branches, and can make a real mode imaginary. At ζ = 0 the longitudinal modes have their shift for that direction. On a superlattice under 10 Å across, a low mode with * can be off by half or more, as one was in our test of HfVGe.", "Wavevectors q are in the reciprocal axes of the conventional cell.", "The remaining notes are on the crystal's structure and ground state.", "r²SCAN can choose the wrong magnetic order, or give one to a crystal that really has none."], "caution": "The crystal's structure or ground state is in some doubt; see the notes after the results.", "values": {"has_imaginary_modes": false, "highest_frequency_cm-1": 308, "optical_frequencies_at_gamma_cm-1": [71, 71, 100, 136, 136, 166, 214, 225, 225, 279, 279, 290], "highest_longitudinal_frequency_at_gamma_cm-1": 308, "frequencies_at_zone_boundary_cm-1": {"q = (0, 0, 1)": [47, 47, 53, 53, 92, 94, 136, 136, 169, 206, 225, 225, 280, 280, 303], "q = (1/2, 0, 1/2)": [47, 67, 84, 100, 100, 113, 120, 178, 184, 202, 220, 222, 278, 281, 285], "q = (1/2, 1/2, 0)": [64, 87, 88, 107, 108, 124, 164, 167, 168, 191, 193, 250, 271, 272, 296]}, "dispersion_cm-1": {"(ζ, 0, 0)": {"ζ = 0": [0, 0, 0, 71, 88, 100, 136, 136, 166, 214, 225, 234, 279, 290, 308], "ζ = 1/4*": [42, 46, 79, 79, 94, 98, 130, 157, 170, 209, 223, 229, 279, 284, 299], "ζ = 1/2*": [47, 67, 86, 96, 99, 115, 120, 178, 184, 202, 220, 222, 278, 282, 284], "ζ = 3/4*": [49, 67, 71, 72, 94, 101, 132, 162, 171, 201, 223, 226, 279, 284, 293], "ζ = 1": [47, 47, 53, 53, 92, 94, 136, 136, 169, 206, 225, 225, 280, 280, 303]}, "(ζ, ζ, 0)": {"ζ = 0": [0, 0, 0, 71, 88, 100, 136, 136, 166, 214, 225, 234, 279, 290, 308], "ζ = 1/8*": [33, 42, 56, 75, 94, 97, 140, 141, 166, 211, 221, 235, 277, 286, 305], "ζ = 1/4*": [58, 70, 81, 90, 91, 114, 151, 153, 165, 205, 211, 240, 273, 279, 299], "ζ = 3/8*": [65, 83, 86, 98, 104, 127, 162, 164, 164, 196, 199, 247, 271, 273, 296], "ζ = 1/2": [64, 87, 88, 107, 108, 124, 164, 167, 168, 191, 193, 250, 271, 272, 296]}, "(0, 0, ζ)": {"ζ = 0": [0, 0, 0, 71, 71, 129, 136, 136, 166, 214, 225, 225, 279, 279, 303], "ζ = 1/4*": [14, 14, 26, 69, 69, 127, 136, 136, 166, 213, 225, 225, 279, 279, 303], "ζ = 1/2*": [27, 27, 50, 65, 65, 120, 136, 136, 167, 210, 225, 225, 280, 280, 303], "ζ = 3/4*": [39, 39, 59, 59, 73, 109, 136, 136, 169, 207, 225, 225, 280, 280, 303], "ζ = 1": [47, 47, 53, 53, 92, 94, 136, 136, 169, 206, 225, 225, 280, 280, 303]}}, "density_of_states": {"bin_width_cm-1": 20, "percent_of_modes": [0, 1, 5, 11, 13, 8, 6, 4, 11, 4, 8, 7, 2, 9, 10, 1]}, "mean_frequency_cm-1": 165, "mean_frequency_by_element_cm-1": {"Ba": 73, "Mn": 178, "As": 153, "P": 242}, "debye_temperature_of_the_mean_frequency_K": 316, "widest_gap_cm-1": 21, "branch_groups": [{"branches": 9, "range_cm-1": [0, 184], "kinetic_energy_percent": {"Mn": 40, "Ba": 33, "As": 19}}, {"branches": 3, "range_cm-1": [191, 250], "kinetic_energy_percent": {"Mn": 52, "As": 41}}, {"branches": 3, "range_cm-1": [271, 308], "kinetic_energy_percent": {"P": 70, "Mn": 28}}], "zero_point_energy_meV_per_atom": 30.6, "vibrational_free_energy_meV_per_atom": {"50 K": 30, "100 K": 26, "200 K": 5, "298 K": -26, "600 K": -164, "1000 K": -407}, "vibrational_entropy_J_per_K_mol_atoms": {"50 K": 4.3, "100 K": 12.5, "200 K": 25.8, "298 K": 34.9, "600 K": 51.8, "1000 K": 64.4}, "isochoric_heat_capacity_J_per_K_mol_atoms": {"50 K": 8.0, "100 K": 15.9, "200 K": 21.8, "298 K": 23.4, "600 K": 24.5, "1000 K": 24.8}, "isochoric_specific_heat_at_298_K_J_per_g_K": 0.332, "mean_on_site_force_constant_N_per_m": {"Ba": 47, "Mn": 116, "As": 118, "P": 115}, "rms_displacement_along_one_axis_at_298_K_Å": {"Ba": 0.111, "Mn": 0.091, "As": 0.09, "P": 0.091}, "rms_displacement_along_one_axis_at_0_K_Å": {"Ba": 0.043, "Mn": 0.046, "As": 0.042, "P": 0.051}, "rms_displacement_by_axis_at_298_K_Å": {"Ba": {"c": 0.112, "perpendicular to c": 0.111}, "Mn": {"c": 0.099, "perpendicular to c": 0.086}, "As": {"c": 0.09, "perpendicular to c": 0.09}, "P": {"c": 0.092, "perpendicular to c": 0.09}}}, "structure": {"cell": {"a": 4.098, "c": 13.288}, "sites": [["Ba", "2a", 0, 0, 0], ["Mn", "4b", 0, 0.5, 0.2435], ["As", "2a", 0, 0, 0.3562], ["P", "2a", 0, 0, 0.6424]], "relaxed_in": "r²SCAN", "starting_structure": "a calculated one from the Open Quantum Materials Database"}, "ground_state": {"method": "r²SCAN", "program": "dft", "energy_above_hull_meV_per_atom": 3, "magnetic_order": "antiferromagnetic"}, "notes_on_the_results": {"notes": ["The zone's boundary is listed only where a wave doubles the cell. The softest mode there has 44% of its kinetic energy on Mn, 32% on As and 15% on Ba, and moves the atoms mostly perpendicular to c.", "The forces are those of its calculated antiferromagnetic order at 0 K.", "The remaining notes are on the crystal's structure and ground state.", "Without a U, the gap in r²SCAN of a compound with moments on an open d shell can be several times too narrow."]}, "run_times": {"this_property": ["r²SCAN single point (5 atoms, 512 k-points, spin-polarised): 95 s on 4 vCPUs (Intel Xeon).", "r²SCAN single point, 27 runs (spin-polarised): from 15 s (5 atoms, 512 k-points) to 1.9 min (10 atoms, 256 k-points) on 16 vCPUs, summing to 21 min.", "PBEsol+U single point, 3 runs (5 atoms, spin-polarised): from 12 s (100 k-points) to 33 s (512 k-points) on 4 vCPUs (Intel Xeon), summing to 73 s.", "PBEsol+U relaxation (5 atoms, 147 k-points, spin-polarised, 5 steps): 28 s on 4 vCPUs (Intel Xeon).", "PBEsol+U single point with band energies, 2 runs (5 atoms, 400 k-points, spin-polarised): 29 s (bands at 11 k-points) and 69 s (bands at 185 k-points) on 4 vCPUs (Intel Xeon).", "PBEsol+U DFPT permittivity and Born charges with their ground state (5 atoms, 400 k-points, 1,600-point k-mesh for the density and further k-points of its own for the field's response, spin-polarised): 64 s on 16 vCPUs (AMD EPYC).", "phonopy, phonon spectrum and thermal properties from given force constants (5 atoms): 2 s on 4 vCPUs (AMD EPYC).", "phonopy, phonon density of states from given force constants (5 atoms): 2 s on 4 vCPUs (AMD EPYC).", "phonopy, phonon dispersion from given force constants (5 atoms): 2 s on 4 vCPUs (AMD EPYC).", "Together these used 6.3 vCPU-hours."]}}